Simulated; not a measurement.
{"formula": "Fe2Si", "space_group": "P-3m1", "property": "shifts of the vibrations at Γ with pressure", "method": {"name": "harmonic modes at Γ, from force constants by displacements in r²SCAN, in cells with 2% less and more volume, with the shape and atoms relaxed, in the same magnetic order", "program": "The DFT code, with our own scripts for the modes and their slopes", "known_error": "In our only test on a metal, Sb, the slope was nearly twice the measured one, while in 14 insulators without moments, half of 62 measured slopes, all under 10 cm⁻¹ per GPa, were met within 0.4."}, "notes": ["A Grüneisen parameter is −d ln ν/d ln V, and a slope is that times the frequency over the bulk modulus, both at zero pressure and 0 K.", "In our tests, two codes' Grüneisen parameters differed by up to 0.15 for lines above 170 cm⁻¹, and mostly by up to 0.4 for those from 90 to 150, and none under 90 was compared.", "The k-points can move a metal's low modes far: in our tests a denser mesh raised one by half in one metal, and made a large imaginary one real in another.", "The remaining notes are on the crystal's structure and ground state.", "r²SCAN puts the magnetic metals Cr, Fe and Co too low in energy beside many of their compounds, so one that has been made can seem unstable, most of all where that element is among its competing phases.", "r²SCAN can give a metal moments that are too large, or that the real one lacks, and can choose the wrong order."], "caution": "Some of these results are doubtful; see the notes after them.", "structure": {"cell": {"a": 3.898, "c": 4.813}, "sites": [["Fe", "1a", 0, 0, 0], ["Fe", "1b", 0, 0, 0.5], ["Fe", "2d", "1/3", "2/3", 0.1789], ["Si", "2d", "1/3", "2/3", 0.6797]], "relaxed_in": "r²SCAN", "starting_structure": "a calculated one from the Materials Project"}, "values": {"highest_mode_slope_cm-1_per_GPa": 2.8, "highest_mode_gruneisen_parameter": 1.75, "least_gruneisen_parameter_of_modes_from_50_cm-1": 1.38, "modes": [{"frequency_cm-1": 234, "symmetry": "Eu", "allowed_in": "infrared", "gruneisen_parameter": 1.95, "slope_cm-1_per_GPa": 1.9, "kinetic_energy_and_motion": "Fe 98%"}, {"frequency_cm-1": 240, "symmetry": "A2u", "allowed_in": "infrared", "gruneisen_parameter": 3.23, "slope_cm-1_per_GPa": 3.2, "kinetic_energy_and_motion": "Fe 89%"}, {"frequency_cm-1": 248, "symmetry": "Eg", "allowed_in": "Raman", "gruneisen_parameter": 1.88, "slope_cm-1_per_GPa": 1.9, "kinetic_energy_and_motion": "Fe 70%, Si 30%"}, {"frequency_cm-1": 284, "symmetry": "A1g", "allowed_in": "Raman", "gruneisen_parameter": 1.38, "slope_cm-1_per_GPa": 1.6, "kinetic_energy_and_motion": "Fe 68%, Si 32%"}, {"frequency_cm-1": 309, "symmetry": "Eu", "allowed_in": "infrared", "gruneisen_parameter": 2.0, "slope_cm-1_per_GPa": 2.6, "kinetic_energy_and_motion": "Fe 96%"}, {"frequency_cm-1": 324, "symmetry": "A2u", "allowed_in": "infrared", "gruneisen_parameter": 2.1, "slope_cm-1_per_GPa": 2.8, "kinetic_energy_and_motion": "Fe 84%, Si 16%"}, {"frequency_cm-1": 337, "symmetry": "A2u", "allowed_in": "infrared", "gruneisen_parameter": 2.54, "slope_cm-1_per_GPa": 3.5, "kinetic_energy_and_motion": "Si 53%, Fe 47%; stretches Fe–Si"}, {"frequency_cm-1": 351, "symmetry": "A1g", "allowed_in": "Raman", "gruneisen_parameter": 2.3, "slope_cm-1_per_GPa": 3.4, "kinetic_energy_and_motion": "Si 68%, Fe 32%; stretches Fe–Si"}, {"frequency_cm-1": 356, "symmetry": "Eu", "allowed_in": "infrared", "gruneisen_parameter": 1.92, "slope_cm-1_per_GPa": 2.8, "kinetic_energy_and_motion": "Si 74%, Fe 26%; stretches Fe–Si"}, {"frequency_cm-1": 379, "symmetry": "Eg", "allowed_in": "Raman", "gruneisen_parameter": 1.75, "slope_cm-1_per_GPa": 2.8, "kinetic_energy_and_motion": "Si 70%, Fe 30%; stretches Fe–Si"}], "bulk_modulus_GPa": 240, "percent_change_of_axes_for_1_percent_of_volume": {"a": 0.32, "c": 0.36}}, "ground_state": {"method": "r²SCAN", "program": "dft", "energy_above_hull_meV_per_atom": 28, "magnetic_order": "antiferromagnetic"}, "notes_on_the_results": {"notes": ["If it's really a metal, free electrons largely hide the infrared lines.", "A separate calculation of its harmonic spectrum, by frozen waves, found no imaginary mode at its own wavevectors."]}, "run_times": {"this_property": ["r²SCAN relaxation in a fixed cell, 5 runs (12 atoms, 845 k-points, spin-polarised): from 16 s (1 step) to 32 s (4 steps) on 16 vCPUs (AMD EPYC), summing to 2.0 min.", "r²SCAN finite-difference Γ-point phonons with their ground state, 3 runs (12 atoms, 845 k-points, spin-polarised): 17 to 25 min each on 16 vCPUs, summing to 62 min.", "Together these used 17 vCPU-hours."]}}